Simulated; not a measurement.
{"formula": "AlGeP", "space_group": "P3m1", "property": "point defect", "of": {"defect": "Al vacancy", "site": ["Al", "1a", 0, 0, 0]}, "method": {"name": "HSE06 supercell at one k-point, with the atoms held where r²SCAN left them after a search in PBEsol, and corrected for its size", "program": "VASP 6.6.1, with our DFT code for the band gap and the permittivities, and pydefect 0.10.1 for the correction"}, "caution": "Some of these results are doubtful; see the notes after them.", "structure": {"cell": {"a": 3.92, "c": 9.641}, "sites": [["Al", "1a", 0, 0, 0], ["Al", "1b", "1/3", "2/3", 0.3268], ["Ge", "1a", 0, 0, 0.7411], ["Ge", "1c", "2/3", "1/3", 0.6521], ["P", "1b", "1/3", "2/3", 0.0816], ["P", "1c", "2/3", "1/3", 0.4067]], "relaxed_in": "r²SCAN", "starting_structure": "a calculated one from the Alexandria database"}, "values": {"host_band_gap_eV": 1.29, "further_charges_may_be_stable": true}, "ground_state": {"method": "r²SCAN", "program": "our DFT code", "energy_above_hull_meV_per_atom": 63, "magnetic_order": "none"}, "notes_on_the_results": {"notes": ["Charges from +3 to −3 were calculated, in a supercell of 54 atoms whose images lie 11.8 Å apart. There, at one mean-value k-point, away from Γ, VASP relaxed 22 defect structures with PBEsol, and then, with r²SCAN, the best at each charge that the defect held. A relaxation stops, often at its first step in the second functional, once it is predicted to gain under 4 meV more in the first or 8 meV in the second, and that gain is counted. One that runs out of steps may have up to 50 meV left. The size correction (after Kumagai and Oba) uses a static permittivity of 11.3 to 11.4 by axis. Of two sites it is on the one that is lowest at a charge of +1, by 1.43 eV in PBEsol. Its other charges were started only there, and on another site its levels may differ.", "VASP then ran HSE06 on five of the defect's structures and on the perfect cell, with the atoms held. Those are the states that were stable in r²SCAN or might become so, and the hybrid hasn't tested any other charge. The valence-band top is the perfect cell's highest level, moved by r²SCAN's step from its k-point to the true top, and the gap of 1.3 eV is HSE06's by our DFT code.", "As the Fermi level rises through the gap, the defect's charge goes from +1 to 0, then −1, then −3. (+1/0) lies 0.49 eV above the valence-band top and 0.80 eV below the conduction-band bottom. (0/−1) lies 0.78 eV above the valence-band top and 0.51 eV below the conduction-band bottom. (−1/−3) lies 1.16 eV above the valence-band top and 0.13 eV below the conduction-band bottom. It takes more than one electron at once, but there the charge −2 lies 0.06 eV higher, so near that a negative U isn't shown.", "Counting from the valence-band top, the study from r²SCAN's energies, in the same gap, has (+1/0) at 0.42 eV; (0/−1) at 0.74 eV; (−1/−3) at 1.11 eV.", "At a charge of +1, one Ge atom nearby moves 2.2 Å, into the empty site, and then has 3 P at 2.49 Å. At a charge of 0, with one unpaired electron and 38% of the atoms' spin on one Ge, one Ge atom nearby moves 2.2 Å, into the empty site, and then has 3 P at 2.49 Å. At a charge of −1, one Ge atom nearby moves 2.2 Å, into the empty site, and then has 3 P at 2.50 Å. At a charge of −3, its 3 nearest P (at first 2.40 Å away) move about 0.05 Å inwards, and its nearest Ge (at first 2.50 Å away) moves about 0.4 Å inwards.", "That near the conduction-band bottom, and at so high a charge, (−1/−3) may not lie in the gap at all, given the error of the correction for the cell's size.", "At a charge of +1, 0 and −1 it has in effect become Ge on Al's site beside a vacancy of Ge. No barrier to that change was calculated, so a plain vacancy may persist, with other levels. Only the nearest neighbours are listed, so longer bonds may be left out.", "The study in r²SCAN has these doubts, which the hybrid hasn't tested. Two or more of the vacancy's holes can bond the anions around it in many ways, and the search began from few of those. In our tests on cations' vacancies a wider one lowered some states by over 1 eV, and changed the stable charges of 25 of 38, mostly by adding a positive one low in the gap. So at the charges that hold that many holes the energy may be too high, and a stable charge or a level may be missing or wrong.", "The remaining notes are on the crystal's structure and ground state.", "At its size, the gap in r²SCAN is typically 20 to 40% too narrow, by our tests, and can be under half the real one."], "on_the_method": {"known_error": "This sort of defect wasn't checked systematically, but donors' levels deeper than 0.1 eV were 0.3 eV from measured ones on average, and anion vacancies' 0.5 eV."}}, "run_times": {"this_property": ["Our DFT code, r²SCAN single point (6 atoms, 72 k-points): 6 s on 4 vCPUs (AMD EPYC).", "Our DFT code, HSE06 single point (6 atoms, 144 k-points): 27 s on 16 vCPUs (AMD EPYC).", "Our DFT code, r²SCAN single point with band energies (6 atoms, 144 k-points, bands at 4 k-points): 5 s on 4 vCPUs (AMD EPYC).", "Our DFT code, r²SCAN DFPT Γ-point phonons, permittivity and Born charges with their ground state (6 atoms, 243 k-points, 1,125-point k-mesh for the density and further k-points of its own for the field's response): 39 s on 16 vCPUs (AMD EPYC).", "pydefect, finite-size charge corrections, 27 runs: 2 to 3 s each on 4 vCPUs, summing to 59 s.", "Its runs, timed or not, include those on the perfect crystal, and the semilocal search for the defect's structures."]}}